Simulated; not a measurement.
{"formula": "Cu2Ga2SeS3", "space_group": "C2", "property": "point defect", "of": {"defect": "Mg on Cu's site"}, "method": {"name": "r²SCAN supercell at one k-point, searched from several starting structures in PBEsol, corrected for its size, and set against HSE06's band edges", "program": "VASP 6.6.1, with our DFT code for the band edges and the permittivity, and pydefect 0.10.1 for the correction", "known_error": "Twenty donors' levels were 0.15 eV from measured ones on average, but the seven deeper than 0.1 eV were 0.4 off and the worst 1.4; formation energies were 0.5 eV off for Schottky and Frenkel pairs, nearly all in halides, and a like calculation of neutral oxygen vacancies was 0.8 eV off."}, "notes": ["Charges from +1 to −1 were calculated, in a supercell of 48 atoms whose images lie 10.0 Å apart. There, at one mean-value k-point, away from Γ, VASP relaxed nine defect structures with PBEsol, and then, with r²SCAN, the best at each charge that the defect held. A relaxation stops, often at its first step in the second functional, once it is predicted to gain under 4 meV more in the first or 8 meV in the second, and that gain is counted. One that runs out of steps may have up to 50 meV left. The size correction (after Kumagai and Oba) uses a static permittivity of 9.9 to 10.7 by axis.", "Only the nearest neighbours are listed, so longer bonds may be left out.", "The remaining notes are on the crystal's structure and ground state.", "r²SCAN puts Cu's and Ag's filled d levels too high, so such a compound's gap is typically 0.6 to 1.1 eV too narrow, and can close."], "values": {"host_band_gap_eV": 1.93, "stable_charges": [1, 0], "transition_levels": [{"charges": "+1/0", "above_valence_band_eV": 1.91, "below_conduction_band_eV": 0.02, "kind": "shallow donor"}], "formation_energy_with_fermi_level_at_valence_band_top_eV": {"+1": -0.33, "0": 1.58, "-1": 3.81}, "formation_energy_with_fermi_level_in_mid_gap_eV": 0.63, "growth_for_these_energies": {"favours_the_defect": "most", "chemical_potentials_from_elements_at_0_K_eV": {"Mg": -2.17, "Cu": 0.0}, "in_equilibrium_with": ["solid CuGaS₂ from the Materials Project", "solid CuGaSe₂ from the Materials Project", "solid GaSe from the Materials Project", "solid MgS from the Materials Project"]}}, "structure": {"cell": {"a": 11.926, "b": 5.38, "c": 5.397, "beta": 116.67}, "sites": [["Cu", "4c", 0.1324, 0, 0.8679], ["Ga", "4c", 0.1267, 0.4804, 0.3825], ["Se", "2a", 0, 0.7444, 0], ["S", "2b", 0, 0.2353, 0.5], ["S", "4c", 0.2498, 0.2355, 0.2522]], "relaxed_in": "r²SCAN", "starting_structure": "a calculated one from the Open Quantum Materials Database"}, "ground_state": {"method": "r²SCAN", "program": "our DFT code", "energy_above_hull_meV_per_atom": 5, "magnetic_order": "none"}, "notes_on_the_results": {"notes": ["Aligned by the mean electrostatic potential, HSE06's valence-band top lies 0.67 eV below r²SCAN's, and its conduction-band bottom 0.19 eV above r²SCAN's, whose gap is 1.07 eV with the supercell's settings. Unless it is said below, a deep level stays put while those edges move, so its depth changes by that edge's shift.", "The level (+1/0) is shallow: no deeper state of its electron was found by a search that began in PBEsol, and a hydrogen-like model with a calculated band mass of 0.17 free-electron masses binds it by roughly 0.022 eV. No negative state was found to be stable in the gap (though the crossing (+1/−1) lies only 0.14 eV inside the conduction band).", "At a charge of +1, it has 3 S at 2.41 Å and 1 Se at 2.50 Å, where Cu had 3 S at 2.29 Å and 1 Se at 2.43 Å.", "At a charge of −1 it or the atoms near it can rearrange, but the best such structure that was found misses being stable by 0.30 eV where it comes nearest: it has 3 S at 2.40 to 2.49 Å, 1 Se at 2.65 Å and 1 Ga at 2.66 Å, where Cu had 3 S at 2.29 Å and 1 Se at 2.43 Å, and lies 0.3 Å off the site, and one Ga atom has moved 0.9 Å towards the defect's site.", "These energies put the crystal 5 meV per atom above its competing phases of other formulas, which is within the functional's error, so it is taken as level with them, which narrows the chemical potentials' range or fixes them.", "At a charge of −1 the extra electrons spread widely from each of the search's usual starting structures that settled in PBEsol, whose conduction band lies too low. So three distorted starting structures were relaxed again at a k-point where that band lies 0.33 eV higher. The lowest structure that kept those electrons localised was relaxed in r²SCAN at the usual k-point, and kept them there too.", "With the Fermi level less than 0.33 eV above the valence-band top its energy is below zero, so it would form until it had pushed the Fermi level back."]}, "run_times": {"this_property": ["Our DFT code, r²SCAN single point (8 atoms, 60 k-points): 6 s on 4 vCPUs (AMD EPYC).", "Our DFT code, HSE06 single point (8 atoms, 5×5×5 k-mesh): 72 s on 16 vCPUs (AMD EPYC).", "Our DFT code, r²SCAN single point with band energies (8 atoms, 128 k-points, bands at 4 k-points): 9 s on 4 vCPUs (AMD EPYC).", "Our DFT code, r²SCAN DFPT Γ-point phonons, permittivity and Born charges with their ground state (8 atoms, 128 k-points, 432-point k-mesh for the density and further k-points of its own for the field's response): 2.0 min on 16 vCPUs (AMD EPYC).", "pydefect, finite-size charge corrections, 16 runs: 2 to 3 s each on 4 vCPUs (AMD EPYC), summing to 40 s.", "Its runs, timed or not, include those on the perfect crystal, and any on an element, but not those behind its hull of competing phases."]}}